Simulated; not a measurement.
{"formula": "RbNaCeBr6", "space_group": "P-31c", "property": "relaxed structure and formation energy", "method": {"name": "r²SCAN+rVV10", "program": "dft", "known_error": "On compounds with a large volume per atom in our tests, it missed measured formation enthalpies by 0.06 eV per atom and volumes by 1.7% on average. Its competing phases and elements may have used any of our builds. Put on one zero, their energies agreed within 0.13 meV per atom in nine of ten, but about one magnetic run in fifty ended in another state."}, "notes": ["The hull is built from a list of measured and predicted phases of these elements, in the same method. Most of those were relaxed by a learned potential and then loosely by DFT, which in a few left the potential's cell as it was.", "The formation energy is relative to bcc Rb, bcc Na, fcc Ce and solid Br₂.", "Our list of phases has no other structure of this formula, so none was compared.", "r²SCAN leaves the 4f electron of trivalent Ce at the Fermi level, which can make an insulator a metal. A partly filled 4f shell has several states in r²SCAN, and a calculation can end in one that is up to 0.1 eV per atom above the lowest.", "The gap of a halide in r²SCAN+rVV10 is typically 25 to 35% too narrow, by our tests."], "caution": "Some of these results are doubtful; see the notes after them.", "values": {"formation_energy_eV_per_atom": -1.821, "energy_above_hull_meV_per_atom": 30, "cohesive_energy_eV_per_atom": 3.51, "band_gap_eV": 1.52, "gap_is_direct": true, "least_direct_gap_eV": 1.52, "density_g_per_cm3": 3.58, "volume_Å3_per_atom": 37.49, "magnetic_order": "none", "dimensions_of_bonding": 3, "is_polar": false, "nearest_neighbours_Å": {"Ce–Br": 2.79, "Na–Br": 2.93, "Rb–Br": 3.36}, "neighbours": {"Rb": "6 Br at 3.36 Å [RbBr₆ octahedron]", "Na": "6 Br at 2.93 Å [NaBr₆ octahedron, angles 80 to 97°]", "Ce": "6 Br at 2.79 Å [CeBr₆ octahedron, angles 85 to 97°]", "Br": "1 Ce at 2.79 Å, 1 Na at 2.93 Å and 1 Rb at 3.36 Å"}, "lowest_mixture_of_other_formulas": [{"formula": "Rb2CeBr6", "space_group": "P2_1/c", "share_of_atoms": 0.5, "formation_energy_eV_per_atom": -1.926, "structure_is_from": "Alexandria"}, {"formula": "CeBr4", "space_group": "I4_1/a", "share_of_atoms": 0.278, "formation_energy_eV_per_atom": -1.754, "structure_is_by_analogy": true}, {"formula": "NaBr", "space_group": "Fm-3m", "share_of_atoms": 0.222, "formation_energy_eV_per_atom": -1.8, "structure_is_from": "the Materials Project"}], "energy_above_that_mixture_meV_per_atom": 30}, "structure": {"cell": {"a": 7.46, "c": 14.003}, "sites": [["Rb", "2b", 0, 0, 0], ["Na", "2c", "1/3", "2/3", 0.25], ["Ce", "2d", "2/3", "1/3", 0.25], ["Br", "12i", 0.0145, 0.3819, 0.6335]], "relaxed_in": "r²SCAN+rVV10", "before_relaxation": {"source": "a calculated one from the Alexandria database", "space_group": "P-31c", "cell": {"a": 7.593, "c": 14.944}, "sites": [["Rb", "2b", 0, 0, 0], ["Na", "2c", "1/3", "2/3", 0.25], ["Ce", "2d", "2/3", "1/3", 0.25], ["Br", "12i", 0.0205, 0.378, 0.6413]]}}, "notes_on_the_results": {"notes": ["DFT reaches this structure both by itself and after a learned potential has taken the relaxation's first steps. No distortion of lower symmetry was looked for, except any that an order of spins or orbitals brings, so the crystal may be unstable against one.", "Through its 6 Br, Na shares edges with 3 Ce. Through its 6 Br, Ce shares edges with 3 Na. That count leaves out Rb.", "No moments survive from a start with parallel spins.", "The band gap is direct, at a point near k = (0.18, 0.18, 0.49). The conduction bands are as low at Γ, to within 0.01 eV. Here k is in the reciprocal axes of the conventional cell.", "Its Ce comes out tetravalent, with no moment, which is doubtful in a compound without N, O, F or Cl: in our tests Ce was trivalent in all 30 such compounds that had a gap and a measured structure, though most of their formulas ask for that. So the real crystal, if it exists, may have moments on Ce, and then a narrower gap or none, whatever the method's usual error."]}, "run_times": {"relaxation_and_ground_state": ["The learned potential PET-MAD, first guess at the structure, which DFT may not use (18 atoms): 14 s on 4 vCPUs (AMD EPYC).", "r²SCAN+rVV10 single point, 2 runs (18 atoms, 18 k-points, spin-polarised): 31 to 36 s each on 4 vCPUs (Intel Xeon).", "r²SCAN+rVV10 relaxation, 4 runs (18 atoms): from 7 s (75 k-points, 2 steps) to 25 s (12 k-points, 4 steps) on 16 vCPUs (Intel Xeon), summing to 74 s.", "r²SCAN+rVV10 single point with band energies, 3 runs (18 atoms, 18 k-points): from 10 s (bands at 16 k-points) to 17 s (bands at 28 k-points) on 16 vCPUs (Intel Xeon), summing to 40 s.", "Together these used 36 vCPU-minutes."]}}